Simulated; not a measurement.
{"series": "Exchange of hydroxide, oxide or water for C₇H₆O₃, to give W(VI) with 1 × salicylate, at a net charge of q", "what_changes": "the net charge q, by protons", "about": "These values are gathered from the members' own records, and the series may have further members that aren't given here. A pair of members is compared in the methods that have both. The methods disagree on it if two put it in opposite orders, each by more than any stated margin, and it's otherwise too close to tell if one is within that margin. Signs are counted likewise. A percentage is null where the mean size is within the margin. Agreement between methods doesn't show that they're right.", "quantities": [{"quantity": "log₁₀ K of exchange, with 12 outer waters", "methods_and_checks": ["Single points in def2-TZVPD and SMD water, with any CCSD(T) in a local approximation (DLPNO) and near its basis limit, on B3LYP-D4's structures and vibrations of the lowest forms that a learned potential proposed, at 25 °C. Any CCSD(T) has ωB97M-V's outer waters. All methods share their arrangements, which scatter by about 6 kJ/mol a solute, so small differences between members may be chance. We found too few measured constants of this sort to check it. As a rough guide, this is the check of our binding constants. Against 553 binding constants that were measured, or follow from measured constants, ωB97M-V's values with 12 outer waters were 2.5 powers of ten off on average (50% of their mean size), with a mean error of +1.8.", "The local approximation can err more for a metal's oxo ions than for other species. On seven such reactions it was within 0.04 eV of canonical CCSD(T) for four, and off by 1.0, 2.2 and 2.3 powers of ten for the rest, the last being for HMnO₄'s pKa with no outer waters, which it puts at −2.0 against the canonical −4.3 (about 50% off)."], "members": [{"member": "q = 0", "note": "[WO₂(OH)₂(H₂O)₂] + C₇H₆O₃ ⇌ [WO(C₇H₄O₃)(OH)₂(H₂O)] + 2 H₂O.", "ωB97M-V": 2.3, "PBE0-D3(BJ)": 3.2, "r²SCAN-D4": 2.3}, {"member": "q = −1", "note": "[WO₃(OH)]⁻ + C₇H₆O₃ ⇌ [WO₂(C₇H₄O₃)(OH)(H₂O)]⁻.", "ωB97M-V": 5.6, "PBE0-D3(BJ)": 2.3, "r²SCAN-D4": 4.1, "CCSD(T)": 5.1}, {"member": "q = −2", "note": "[WO₄]²⁻ + C₇H₆O₃ ⇌ [WO₂(C₇H₄O₃)(OH)₂]²⁻.", "ωB97M-V": 6.3, "PBE0-D3(BJ)": 2.0, "r²SCAN-D4": 5.0, "CCSD(T)": 5.8}]}, {"quantity": "log₁₀ K of exchange, with no outer waters", "methods_and_checks": ["Single points in def2-TZVPD and SMD water, with any CCSD(T) in a local approximation (DLPNO) and near its basis limit, on B3LYP-D4's structures and vibrations of the lowest forms that a learned potential proposed, at 25 °C. Each species' form was chosen by ωB97M-V, allowing for outer waters, and so needn't be its lowest without them, or in another method. We found too few measured constants of this sort to check it. As a rough guide, this is the check of our binding constants. Against 553 binding constants that were measured, or follow from measured constants, ωB97M-V's values with no outer waters were 9.3 powers of ten off on average (185% of their mean size), with a mean error of +9.3.", "The local approximation can err more for a metal's oxo ions than for other species. On seven such reactions it was within 0.04 eV of canonical CCSD(T) for four, and off by 1.0, 2.2 and 2.3 powers of ten for the rest, the last being for HMnO₄'s pKa with no outer waters, which it puts at −2.0 against the canonical −4.3 (about 50% off)."]}, {"quantity": "the product's shortest bond from the centre to that ligand, in Å", "methods_and_checks": ["B3LYP-D4 in C-PCM water, with no outer waters. Each species' form was chosen by ωB97M-V, allowing for outer waters, and so needn't be its lowest without them, or in another method."], "members": [{"member": "q = 0", "note": "In [WO(C₇H₄O₃)(OH)₂(H₂O)].", "B3LYP-D4": 1.935}, {"member": "q = −1", "note": "In [WO₂(C₇H₄O₃)(OH)(H₂O)]⁻.", "B3LYP-D4": 2.026}, {"member": "q = −2", "note": "In [WO₂(C₇H₄O₃)(OH)₂]²⁻.", "B3LYP-D4": 2.095}]}]}